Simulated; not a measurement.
{"formula": "KAlH4", "space_group": "Pnma", "property": "electronic permittivity and Born charges", "method": {"name": "HSE06 perturbation theory, with the ions held, on the structure from r²SCAN", "program": "dft", "known_error": "In our tests of HSE06 on 19 crystals without moments, the electronic permittivity was typically 2% from the measured one, and at worst 35% too low."}, "notes": ["The indices and the reflectance, at normal incidence, hold well below the gap and above the vibrations, and the polarisability is by Clausius and Mossotti's relation. A single permittivity is a mean over directions, and the single index and the reflectance follow from the mean electronic permittivity. The principal indices are listed lowest first, and the birefringence is their spread.", "Tensors have x along a and y in the plane of a and b, and a Born tensor is that of the atom at its site's listed position, with a row for each direction of the field. An element's sites are numbered in the structure's order.", "The structure's stability wasn't tested in HSE06.", "The remaining notes are on the crystal's structure and ground state.", "The gap in r²SCAN is typically 20 to 30% too narrow, by our tests."], "values": {"electronic_permittivity": 2.57, "refractive_index": 1.6, "principal_refractive_indices": [1.599, 1.602, 1.609], "birefringence": 0.01, "reflectance_below_the_gap": 0.054, "electronic_polarisability_Å3_per_formula_unit": 7.47, "electronic_permittivity_tensor": [[2.57, 0, 0], [0, 2.59, 0], [0, 0, 2.56]], "born_charges_e": [{"site": "K", "mean": 1.15, "tensor": [[1.14, 0, -0.07], [0, 1.16, 0], [-0.08, 0, 1.16]]}, {"site": "Al", "mean": 1.41, "tensor": [[1.41, 0, 0.09], [0, 1.45, 0], [0.05, 0, 1.37]]}, {"site": "H1", "mean": -0.63, "tensor": [[-0.66, 0, 0.06], [0, -0.59, 0], [0.08, 0, -0.65]]}, {"site": "H2", "mean": -0.65, "tensor": [[-0.75, 0, 0.11], [0, -0.59, 0], [0.1, 0, -0.61]]}, {"site": "H3", "mean": -0.64, "tensor": [[-0.57, 0, -0.03], [0, -0.71, 0.1], [-0.01, 0.1, -0.64]]}]}, "structure": {"cell": {"a": 8.788, "b": 5.701, "c": 7.268}, "sites": [["K", "4c", 0.1769, 0.25, 0.1636], ["Al", "4c", 0.0687, 0.25, 0.6811], ["H", "4c", 0.2129, 0.25, 0.5417], ["H", "4c", 0.4076, 0.25, 0.9272], ["H", "8d", 0.0802, 0.0198, 0.8127]], "relaxed_in": "r²SCAN", "starting_structure": "a calculated one from the Materials Project"}, "ground_state": {"method": "r²SCAN", "program": "dft", "energy_above_hull_meV_per_atom": 0, "magnetic_order": "none"}, "run_times": {"this_property": ["HSE06 single point (24 atoms, 8 k-points): 19 s on 16 vCPUs (Intel Xeon).", "HSE06 DFPT permittivity and Born charges with their ground state (24 atoms, 8 k-points, further k-points of its own for the field's response): 26 s on 16 vCPUs (Intel Xeon).", "Together these used 12 vCPU-minutes."]}}